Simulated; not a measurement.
{"formula": "ZrRu", "space_group": "Pm-3m", "property": "magnetic order and moments", "units": {"net spin moment": "μB per formula unit"}, "notes": ["The measured volume is a single paper's, mostly at room temperature, and other papers' can differ from it by 1 or 2%.", "A ground state's magnetic order is among collinear orders.", "A ground state's net spin moment is of the spins alone.", "A hybrid's magnetic order is among a few collinear orders from r²SCAN's search.", "The starting structure is a measured one from the Crystallography Open Database, with 2 atoms in the primitive cell.", "A method without structure_from relaxed the crystal itself. Its time sums all of its runs on this crystal, with any search of magnetic orders. A method with structure_from starts from that ground state, whose runs its time leaves out, and so does one with relaxed_again_from, which then relaxes the crystal by its own method. Runs on elements and free atoms, which many crystals share, are mostly left out too. Machines differ, so like runs' times can differ severalfold. K-points are counted before symmetry."], "calculated": {"the local density approximation": [{"method": "LDA", "program": "our DFT code", "values": {"magnetic order": "none", "net spin moment": 0.0}, "volume_above_measured_percent": -3.8, "vCPU_hours": 0.016, "longest_run": "Our DFT code, LDA relaxation (2 atoms, 2,916 k-points, 5 steps): 4 s on 4 vCPUs (AMD EPYC)"}], "GGAs": [{"method": "AM05", "program": "VASP 6.6.1", "values": {"magnetic order": "none", "net spin moment": 0.0}, "volume_above_measured_percent": -2.0}, {"method": "BLYP", "program": "our DFT code", "values": {"magnetic order": "none", "net spin moment": 0.0}, "volume_above_measured_percent": 5.9, "vCPU_hours": 0.028, "longest_run": "Our DFT code, BLYP relaxation (2 atoms, 5,488 k-points, 4 steps): 10 s on 4 vCPUs (Intel Xeon)"}, {"method": "PBE", "program": "VASP 6.6.1", "values": {"magnetic order": "none", "net spin moment": 0.0}, "volume_above_measured_percent": 1.9}, {"method": "PBE", "program": "our DFT code", "values": {"magnetic order": "none", "net spin moment": 0.0}, "volume_above_measured_percent": 1.8, "vCPU_hours": 0.026, "longest_run": "Our DFT code, PBE relaxation (2 atoms, 6,912 k-points, 4 steps): 11 s on 4 vCPUs (Intel Xeon)"}, {"method": "PBEsol", "program": "our DFT code", "values": {"magnetic order": "none", "net spin moment": 0.0}, "volume_above_measured_percent": -1.7, "vCPU_hours": 0.027, "longest_run": "Our DFT code, PBEsol relaxation (2 atoms, 6,912 k-points, 4 steps): 11 s on 4 vCPUs (Intel Xeon)"}, {"method": "PBEsol", "program": "VASP 6.6.1", "values": {"magnetic order": "none", "net spin moment": 0.0}, "volume_above_measured_percent": -1.6}, {"method": "revPBE", "program": "our DFT code", "values": {"magnetic order": "none", "net spin moment": 0.0}, "volume_above_measured_percent": 3.2, "vCPU_hours": 0.024, "longest_run": "Our DFT code, revPBE relaxation (2 atoms, 2,916 k-points, 5 steps): 7 s on 4 vCPUs (Intel Xeon)"}, {"method": "RPBE", "program": "our DFT code", "values": {"magnetic order": "none", "net spin moment": 0.0}, "volume_above_measured_percent": 3.7, "vCPU_hours": 0.03, "longest_run": "Our DFT code, RPBE relaxation (2 atoms, 5,488 k-points, 4 steps): 9 s on 4 vCPUs (Intel Xeon)"}], "GGAs with dispersion forces": [{"method": "BEEF-vdW", "program": "VASP 6.6.1", "values": {"magnetic order": "none", "net spin moment": 0.0}, "volume_above_measured_percent": 2.6}, {"method": "optB86b-vdW", "program": "VASP 6.6.1", "values": {"magnetic order": "none", "net spin moment": 0.0}, "volume_above_measured_percent": 0.0}, {"method": "optB88-vdW", "program": "VASP 6.6.1", "values": {"magnetic order": "none", "net spin moment": 0.0}, "volume_above_measured_percent": 1.5}, {"method": "PBE+D3", "program": "our DFT code", "values": {"magnetic order": "none", "net spin moment": 0.0}, "volume_above_measured_percent": -1.3, "vCPU_hours": 0.027, "longest_run": "Our DFT code, PBE+D3 relaxation (2 atoms, 6,912 k-points, 2 steps): 7 s on 4 vCPUs (Intel Xeon)"}, {"method": "rev-vdW-DF2", "program": "VASP 6.6.1", "values": {"magnetic order": "none", "net spin moment": 0.0}, "volume_above_measured_percent": 0.2}, {"method": "revPBE+D3", "program": "our DFT code", "values": {"magnetic order": "none", "net spin moment": 0.0}, "volume_above_measured_percent": -2.7, "vCPU_hours": 0.034, "longest_run": "Our DFT code, revPBE+D3 relaxation (2 atoms, 6,912 k-points, 4 steps): 10 s on 4 vCPUs (AMD EPYC)"}, {"method": "rVV10", "program": "VASP 6.6.1", "values": {"magnetic order": "none", "net spin moment": 0.0}, "volume_above_measured_percent": 4.2}, {"method": "vdW-DF-cx", "program": "VASP 6.6.1", "values": {"magnetic order": "none", "net spin moment": 0.0}, "volume_above_measured_percent": -1.2}, {"method": "vdW-DF2", "program": "VASP 6.6.1", "values": {"magnetic order": "none", "net spin moment": 0.0}, "volume_above_measured_percent": 8.6}, {"method": "vdW-DF3-opt2", "program": "VASP 6.6.1", "values": {"magnetic order": "none", "net spin moment": 0.0}, "volume_above_measured_percent": -0.1}], "meta-GGAs": [{"method": "LAK", "program": "VASP 6.6.1", "values": {"magnetic order": "none", "net spin moment": 0.0}, "volume_above_measured_percent": 5.6}, {"method": "MS2", "program": "VASP 6.6.1", "values": {"magnetic order": "none", "net spin moment": 0.0}, "volume_above_measured_percent": 0.0}, {"method": "revTPSS", "program": "VASP 6.6.1", "values": {"magnetic order": "none", "net spin moment": 0.0}, "volume_above_measured_percent": -0.7}, {"method": "r²SCAN", "program": "our DFT code", "values": {"magnetic order": "none", "net spin moment": 0.0}, "volume_above_measured_percent": 0.8, "vCPU_hours": 0.1, "longest_run": "Our DFT code, r²SCAN relaxation (2 atoms, 2,916 k-points, spin-polarised, 5 steps): 39 s on 4 vCPUs (Intel Xeon)"}, {"method": "r²SCAN", "program": "VASP 6.6.1", "values": {"magnetic order": "none", "net spin moment": 0.0}, "volume_above_measured_percent": 0.9}, {"method": "r²SCAN", "program": "ABINIT 10.8.3", "values": {"magnetic order": "none", "net spin moment": 0.0}, "volume_above_measured_percent": 0.9}, {"method": "r²SCAN+D3", "program": "our DFT code", "values": {"magnetic order": "none", "net spin moment": 0.0}, "volume_above_measured_percent": -0.5, "vCPU_hours": 0.11, "longest_run": "Our DFT code, r²SCAN+D3 relaxation (2 atoms, 2,916 k-points, spin-polarised, 5 steps): 38 s on 4 vCPUs (Intel Xeon)"}, {"method": "r²SCAN+D4", "program": "our DFT code", "values": {"magnetic order": "none", "net spin moment": 0.0}, "volume_above_measured_percent": 0.4, "vCPU_hours": 0.083, "longest_run": "Our DFT code, r²SCAN+D4 relaxation (2 atoms, 2,916 k-points, spin-polarised, 5 steps): 29 s on 4 vCPUs (Intel Xeon)"}, {"method": "r²SCAN+rVV10", "program": "our DFT code", "values": {"magnetic order": "none", "net spin moment": 0.0}, "volume_above_measured_percent": 0.0, "vCPU_hours": 0.088, "longest_run": "Our DFT code, r²SCAN+rVV10 relaxation (2 atoms, 2,916 k-points, spin-polarised, 5 steps): 38 s on 4 vCPUs (Intel Xeon)"}, {"method": "r²SCAN-L", "program": "VASP 6.6.1", "values": {"magnetic order": "none", "net spin moment": 0.0}, "volume_above_measured_percent": 1.9}, {"method": "SCAN", "program": "VASP 6.6.1", "values": {"magnetic order": "none", "net spin moment": 0.0}, "volume_above_measured_percent": 0.5}], "hybrid functionals": [{"method": "B3LYP", "program": "our DFT code", "values": {"magnetic order": "none", "net spin moment": 0.0}, "volume_above_measured_percent": 3.3, "vCPU_hours": 1.2, "longest_run": "Our DFT code, B3LYP relaxation (2 atoms, 1,372 k-points, 5 steps): 2.2 min on 16 vCPUs (Intel Xeon)"}, {"method": "HSE06", "program": "our DFT code", "values": {"magnetic order": "none", "net spin moment": 0.0}, "volume_above_measured_percent": -0.1, "vCPU_hours": 1.9, "longest_run": "Our DFT code, HSE06 relaxation (2 atoms, 1,372 k-points, 4 steps): 2.9 min on 16 vCPUs (Intel Xeon)"}, {"method": "HSE06", "program": "VASP 6.6.1", "values": {"magnetic order": "none", "net spin moment": 0.0}, "volume_above_measured_percent": -0.1}, {"method": "HSE06+D3", "program": "our DFT code", "values": {"magnetic order": "none", "net spin moment": 0.0}, "volume_above_measured_percent": -4.1, "vCPU_hours": 0.96, "longest_run": "Our DFT code, HSE06+D3 relaxation (2 atoms, 1,372 k-points, 5 steps): 76 s on 16 vCPUs (AMD EPYC)"}, {"method": "HSEsol", "program": "our DFT code", "values": {"magnetic order": "none", "net spin moment": 0.0}, "volume_above_measured_percent": -2.3, "vCPU_hours": 2.0, "longest_run": "Our DFT code, HSEsol relaxation (2 atoms, 1,372 k-points, 5 steps): 2.7 min on 16 vCPUs (Intel Xeon)"}, {"method": "PBE0", "program": "our DFT code", "values": {"magnetic order": "none", "net spin moment": 0.0}, "volume_above_measured_percent": 0.0, "vCPU_hours": 1.4, "longest_run": "Our DFT code, PBE0 relaxation (2 atoms, 1,372 k-points, 4 steps): 2.2 min on 16 vCPUs (Intel Xeon)"}, {"method": "r²SCAN0", "program": "our DFT code", "values": {"magnetic order": "none", "net spin moment": 0.0}, "volume_above_measured_percent": 0.1, "vCPU_hours": 1.6, "longest_run": "Our DFT code, r²SCAN0 single point (2 atoms, 1,372 k-points, spin-polarised): 2.6 min on 16 vCPUs (Intel Xeon)"}, {"method": "r²SCANh", "program": "our DFT code", "values": {"magnetic order": "none", "net spin moment": 0.0}, "volume_above_measured_percent": 0.4, "vCPU_hours": 1.6, "longest_run": "Our DFT code, r²SCANh relaxation (2 atoms, 1,372 k-points, 4 steps): 2.9 min on 16 vCPUs (Intel Xeon)"}]}, "without_a_value": [{"methods": ["OFR2 in VASP"], "why": "It gave no result. The electrons did not reach self-consistency."}]}